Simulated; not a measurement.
{"formula": "CrCl3", "space_group": "C2/m", "property": "relaxed structure and ground state", "method": {"name": "revPBE", "program": "dft", "in_general": "The crystal is relaxed with density functional theory in a plane-wave PAW code, using revPBE, a GGA functional, with spin. DFT starts from a learned potential's guess (PET-MAD or PET-OMat) where that lies near the starting structure, and from the starting structure too where the guess goes far. A few collinear magnetic orders are tried wherever a moment survives, and the relaxation keeps the starting symmetry unless such an order lowers it. All this is at 0 K, for perfectly ordered crystals, without zero-point energy, spin–orbit coupling, a Hubbard U or long-range dispersion forces.", "caveats": ["An early structure has it in P3₂12. This is the accepted one at room temperature, in C2/m."]}, "caution": "Some of these results are doubtful; see the notes after them.", "structure": {"cell": {"a": 6.158, "b": 10.666, "c": 8.199, "beta": 104.36}, "sites": [["Cr", "4g", 0, 0.1667, 0], ["Cl", "4i", 0.1922, 0, 0.1691], ["Cl", "8j", 0.2377, 0.3182, 0.1691]], "relaxed_in": "revPBE", "starting_structure": "a calculated one from the Materials Project", "before_relaxation": {"space_group": "C2/m", "cell": {"a": 6, "b": 10.383, "c": 6.29, "beta": 107.49}, "sites": [["Cr", "4g", 0, 0.1667, 0], ["Cl", "4i", 0.2135, 0, 0.2234], ["Cl", "8j", 0.2481, 0.3222, 0.2224]]}}, "values": {"volume_Å3_per_atom": 32.6, "density_g_per_cm3": 2.02, "formation_energy_eV_per_atom": -1.12, "band_gap_eV": 1.69, "least_direct_gap_eV": 1.69, "magnetic_order": "ferromagnetic", "net_spin_moment_μB_per_formula_unit": 3.0, "largest_atomic_spin_moment_μB": 2.71}, "notes_on_the_results": {"notes": ["Relaxed CrCl₃: space group C2/m, 8 atoms in the primitive cell, 32.60 Å³ per atom, 2.02 g/cm³", "Neighbours: Cr has 6 Cl at 2.38 Å [CrCl₆ octahedron, angles 83 to 95°]. Cl1 has 2 Cr at 2.38 Å (97° apart). Cl2 has 2 Cr at 2.38 Å (97° apart). The shortest Cr–Cr distance is 3.56 Å.", "The strongest bonds, judged by their lengths, form layers, and the shortest contact between those is Cl–Cl at 5.58 Å.", "DFT ends in this structure from a learned potential's guess, which lay near the starting structure.", "Formation energy: −1.120 eV per atom, from antiferromagnetic bcc Cr (space group Im-3m) and Cl₂ molecules.", "Magnetism: undecided, since the lowest states are too close to rank with confidence. One has opposed spins and no net moment, and the results here are for another, which is ferromagnetic, with a net moment of 3.00 μB per formula unit (μ₀M = 0.268 T). The moments within atomic spheres, whose radii are about 0.4 of each atom's shortest bond and so grow with it, are Cr 2.71 μB.", "This is the lowest state found from 20 collinear starts. On the structure relaxed from parallel spins, rougher runs with fewer k-points give the states these energies in meV per Cr, by the share of Cr–Cr pairs that are opposed: none at 3.56 Å, none at 7.11 Å and all at 8.20 Å, 0.0; none at 3.56 Å, none at 7.11 Å and half at 8.20 Å, 0.0; parallel, 0; 1/3 at 3.56 Å, all at 7.11 Å and all at 8.20 Å, +5.2; all at 3.56 Å, all at 7.11 Å and none at 8.20 Å, +12.5. With the full k-points, and relaxed only where that promised a gain, the best other state lies within 0.1 meV per Cr of it. The list leaves out further states, from +5.2 up.", "Band gap (revPBE): 1.69 eV, direct, at the zone-boundary point k = (0, 1, 0.5). Both edges belong to the majority spin. The valence bands are as high at the zone-boundary point k = (0, 1, 0), to within 0.01 eV. Here k is in the reciprocal axes of the conventional cell."], "on_the_method": {"caveats": ["Its layers, chains or molecules are all but unbound in this functional, so its volume probably depends on where the relaxation stopped."]}}, "run_times": {"this_calculation": ["revPBE single point, 26 runs: from 4 s (8 atoms, 24 k-points, spin-polarised, light settings) to 17 s (32 atoms, 6 k-points, spin-polarised, light settings) on 4 vCPUs (AMD EPYC), summing to 3.5 min.", "revPBE single point (32 atoms, 12 k-points, spin-polarised, light settings): 8 s on 16 vCPUs (AMD EPYC).", "revPBE relaxation, 2 runs (8 atoms, spin-polarised): 13 s (45 k-points, 2 steps) and 18 s (48 k-points, 12 steps) on 4 vCPUs (AMD EPYC).", "revPBE relaxation, 3 runs (spin-polarised, 2 steps): from 6 s (8 atoms, 180 k-points) to 14 s (16 atoms, 96 k-points) on 16 vCPUs (AMD EPYC), summing to 32 s.", "revPBE single point with band energies, 2 runs (8 atoms, 192 k-points, spin-polarised): 9 s (bands at 63 k-points) and 15 s (bands at 83 k-points) on 16 vCPUs (AMD EPYC).", "Together these used 33 vCPU-minutes."]}}